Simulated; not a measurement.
{"formula": "RbTl2CaCl5", "space_group": "Immm", "property": "orbital make-up of the electronic states", "method": {"name": "r²SCAN+rVV10, with Löwdin's projections of the states", "program": "our DFT code", "known_error": "In our tests on 61 crystals, our DFT code and VASP agreed within 0.05 eV on a centre and 1 point on a share nine times in ten, but another choice of orbitals often changes a share by 10 to 60% of itself, and typically moves a centre by 0.1 eV, or by 0.3 for an early metal's d and 0.7 for a metal's p."}, "notes": ["Our DFT code projects the states on free atoms' orbitals, made orthogonal by Löwdin's method, and our own script averages over energy, so counts and shares are approximate.", "A shell's centre is the mean energy of the middle 80% of its filled states, over all its element's atoms, and its marks are the means around their 10% and 90% points. Its count includes its share of the bonds, so a formally empty shell has one too.", "Energies are from the valence-band top, and states are counted down to −17 eV. A shell may have gaps between its marks, so its centre is a mean and needn't be a level. Weight in a distant band can pull a mark far out, and the centre too.", "The shares of the highest filled and the lowest empty state are means over any states that are degenerate with them. Those within 0.3 eV can differ, since a flatter band nearby can outweigh that state.", "The rest of the states lies in shells that aren't named, such as most elements' outer s, or in no orbital, as between the atoms. Most metals' empty p shells aren't projected on, so their neighbours' counts and shares take in part of that weight.", "The empty d shell of Ca is projected on for the shares, and not for the counts.", "The d shell of Ca is wide enough to take in part of the neighbours' states, so its weight in the filled states can be too high.", "These states are calculated without spin–orbit coupling, which would split Rb 4p and Tl 6p.", "The remaining notes are on the crystal's structure and ground state.", "Without spin–orbit coupling, the gap in r²SCAN+rVV10 of a halide of Tl or Pb is typically about 10% too narrow.", "With spin–orbit coupling a gap in r²SCAN+rVV10 is usually too narrow, so it needn't be nearer the real one than the gap without."], "values": {"filled_shells": {"Rb 4p": {"electrons_per_atom": 6.0, "centre_eV": -9.62, "lower_mark_eV": -9.7, "upper_mark_eV": -9.6}, "Tl 6s": {"electrons_per_atom": 2.0, "centre_eV": -3.03, "lower_mark_eV": -4.3, "upper_mark_eV": -0.4}, "Tl 6p": {"electrons_per_atom": 0.7, "centre_eV": null, "lower_mark_eV": null, "upper_mark_eV": -1.4}, "Cl 3p": {"electrons_per_atom": 5.6, "centre_eV": -1.61, "lower_mark_eV": -3.0, "upper_mark_eV": -0.7}}, "shares_within_0.3_eV_of_the_valence_band_top_percent": {"Cl 3p": 68, "Tl 6s": 30, "Ca 3d": 1, "the rest": 1}, "shares_within_0.3_eV_of_the_conduction_band_bottom_percent": {"Tl 6p": 74, "Cl 3p": 8, "Ca 3d": 3, "Tl 6s": 1, "the rest": 14}, "shares_of_the_highest_filled_state_percent": {"Cl 3p": 72, "Tl 6s": 27, "the rest": 1}, "shares_of_the_lowest_empty_state_percent": {"Tl 6p": 66, "Cl 3p": 7, "Ca 3d": 2, "the rest": 24}}, "structure": {"cell": {"a": 5.167, "b": 7.39, "c": 15.28}, "sites": [["Rb", "2a", 0, 0, 0], ["Tl", "4j", 0.5, 0, 0.2906], ["Ca", "2c", 0.5, 0.5, 0], ["Cl", "2d", 0.5, 0, 0.5], ["Cl", "8l", 0, 0.2532, 0.3721]], "relaxed_in": "r²SCAN+rVV10", "starting_structure": "a calculated one from the Alexandria database"}, "ground_state": {"method": "r²SCAN+rVV10", "program": "our DFT code", "energy_above_hull_meV_per_atom": 66, "magnetic_order": "none"}, "notes_on_the_results": {"notes": ["Part of Tl 6p lies far down, among the s bands, which pull its lower mark down to −13.8 eV, and can pull its centre too, which comes out at −4.23 eV, so neither is given as a value.", "The highest energy at which Rb 4p holds most of the states is −9.62 eV, with no empty range between that and the next filled states."]}, "run_times": {"this_property": ["Our DFT code, r²SCAN+rVV10 single point with density of states, 2 runs (9 atoms, 5×5×5 k-mesh, 12×12×12 k-mesh for the density of states): 24 to 36 s each on 16 vCPUs (Intel Xeon).", "Of these, the runs added for the analysis of the shells (methods run: r²SCAN+rVV10) used 6.4 vCPU-minutes.", "Of these, the runs added for the analysis of the band edges (methods run: r²SCAN+rVV10) used 9.6 vCPU-minutes.", "A calculation may also rest on runs that weren't added for it."]}}